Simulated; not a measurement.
{"formula": "ZrAuIn", "space_group": "F-43m", "property": "surface energy and band edges", "of": {"face": "(1 0 0)", "terminations": ["ZrIn, with Au at 1.62 Å beneath it as cut", "Au, with ZrIn at 1.62 Å beneath it as cut"]}, "method": {"name": "r²SCAN on a slab", "program": "dft"}, "notes": ["The cut breaks 9.6 Au–In (2.80 Å), 9.6 Zr–Au (2.80 Å) and 9.6 Zr–In (3.23 Å) bonds per nm², for the two new faces together.", "The slab's two sides differ, so its energy and stress are their means, and any pair of numbers is in the order of the terminations.", "The slab is bare and stoichiometric. A learned potential (PET-OMat) chose its cut.", "The values leave out spin–orbit coupling.", "The remaining notes are on the crystal's structure and ground state.", "In an intermetallic compound, boride, carbide or silicide of a transition metal, the gap in r²SCAN can be too wide as well as too narrow.", "With spin–orbit coupling a gap in r²SCAN is usually too narrow, so it needn't be nearer the real one than the gap without."], "caution": "Some of these results are doubtful; see the notes after them.", "structure": {"cell": {"a": 6.467}, "sites": [["Zr", "4a", 0, 0, 0], ["Au", "4c", 0.25, 0.25, 0.25], ["In", "4b", 0.5, 0.5, 0.5]], "relaxed_in": "r²SCAN", "starting_structure": "a calculated one from the Materials Project", "slab": {"atoms": 21, "thickness_A": 22.6, "surface_cell": {"a": 4.57, "b": 4.57, "gamma": 90.0}}}, "values": {"mean_surface_energy_J_per_m2": null, "ionisation_energy_eV": null, "electron_affinity_eV": null}, "ground_state": {"method": "r²SCAN", "program": "dft", "energy_above_hull_meV_per_atom": 0, "magnetic_order": "none"}, "notes_on_the_results": {"notes": ["As cut, the slab has an electric field inside, from a polar cut or from charge that passes between its sides, and it wasn't relaxed. Another termination of this face needn't have one. Such a field tilts a slab's levels, and makes its energy depend on its thickness. So its figures are unreliable, and none is given as a value."], "on_the_method": {"known_error": "None applies, since it gives no value."}}, "run_times": {"this_property": ["The learned potential PET-OMat, first guess at the structure, which DFT may not use (3 atoms): 9 s on 4 vCPUs (Intel Xeon).", "The learned potential PET-OMat, screening and relaxations of candidate slabs, 4 runs (at most 128 atoms): from 26 s (1 face) to 2.4 min (8 faces) on 16 vCPUs, summing to 4.0 min.", "r²SCAN single point, 13 runs: from 9 s (3 atoms, 441 k-points) to 98 s (3 atoms, 2,856 k-points) on 4 vCPUs, summing to 12 min.", "r²SCAN single point, 17 runs: from 9 s (24 atoms, 15 k-points, cell with vacuum) to 5.8 min (48 atoms, 42 k-points, cell with vacuum) on 16 vCPUs, summing to 25 min.", "r²SCAN relaxation in a fixed cell, 12 runs (cell with vacuum): from 23 s (21 atoms, 20 k-points, 6 steps) to 4.0 min (66 atoms, 20 k-points, 5 steps) on 16 vCPUs, summing to 16 min.", "HSE06 single point with band energies (3 atoms, 6×6×6 k-mesh, bands at 1 k-point): 16 s on 16 vCPUs (AMD EPYC).", "r²SCAN single point with band energies, 2 runs (3 atoms, bands at 1 k-point): 4 s (6×6×6 k-mesh) and 5 s (7×7×7 k-mesh) on 4 vCPUs (Intel Xeon).", "HSE06 single point, 4 runs (cell with vacuum): from 72 s (24 atoms, 15 k-points) to 8.1 min (48 atoms, 9 k-points) on 16 vCPUs, summing to 13 min.", "Together these used 16 vCPU-hours.", "These runs were for 6 cuts of its faces together."]}}